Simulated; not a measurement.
{"molecule": "RuF5", "what": "How ruthenium pentafluoride ionises, takes up an electron and breaks into ions, in the gas", "formula": "F5Ru", "about": "Each species is calculated as one molecule in vacuum, in its lowest form found. Molecules are chosen to fill series, and some have never been made.", "series": ["The ions of MF5, in the gas", "The ions of RuFₙ, in the gas", "Ions by the loss of F from MF5, in the gas", "Ions by the loss of F from RuFₙ, in the gas"], "method": {"program": "PySCF 2.15.1, with density fitting. Our own code converges most of its orbitals, by direct minimisation, moves the atoms, and does some of its sums in a faster order.", "structures": "Relaxed in ωB97X-D3(BJ) and def2-TZVP (def2-SVP on C and H past 12 atoms), with core potentials beyond Kr, and with diffuse s and p functions for an anion. Differences of its forces gave the harmonic vibrations. Hirshfeld's charges and spins rest on spherical, spin-restricted Hartree–Fock atoms in their ground configurations, with fractional fillings.", "search": "A neutral's shapes, conformers and spins were searched with the learned potential OrbMol-v2, and then with DFT. Each ion was relaxed in its likely spins, first in def2-SVP, from the neutral's structure, from forms that the potential proposed and, with up to 8 atoms, from stretched and bent ones. It's the lowest form that any start reached, even if its bonds changed. Other isomers weren't searched for, and may lie lower.", "energies": "Differences of single points on those structures, with all electrons and scalar relativity (X2C), in x2c-TZVPPall with diffuse s, p and d functions (on H, x2c-TZVPall with a diffuse s). Each electronic state is the lowest found in ωB97X-D3(BJ), and the other methods start from it. Open shells are unrestricted, and so is a singlet where that was found to lower it. The main method is ωB97M-V, whose VV10 term is added after convergence, and B2GP-PLYP is a double hybrid. Each species has the spin that is lowest in ωB97M-V, unless all three other functionals put another lower. PBE0, and r²SCAN more so, tend to spread a hole or an extra electron too widely, which makes such ions too stable. An anion counts only if it holds its electron, in ωB97M-V and at its own structure, since the energy of one that doesn't depends on the basis.", "CCSD(T)": "On BHandHLYP's determinant of the same state, in x2c-QZVPPall with diffuse s to f functions (on H, x2c-TZVPPall with diffuse s and p). The empty orbitals are cut to the natural ones with fillings over about 10⁻⁴, and MP2 adds the rest. The valence is correlated, with the outer core of groups 1 to 12 and the filled d shell of groups 13 and 14. It isn't extrapolated to a complete basis.", "shared_terms": "Every method's value includes the same spin–orbit shift, from two-component X2C with Boettger's screening, in a split-valence basis, with 30% exact and 70% non-collinear Slater exchange, whose spin part is scaled where a transition metal's spin would otherwise change. In tests that scaling itself lowered a state by up to 0.14 eV (2% of an ionisation energy), and which states had it isn't recorded. The shift can also miss much of a degenerate level's lowering, which matters most in small radicals of heavy metals. Adiabatic values and thresholds are for 0 K, with the same unscaled zero-point energies. Vertical ones have none. An affinity is positive where the anion lies below the neutral.", "neutrals_whose_search_was_refined_in_PBE0-D3(BJ)_in_dft": ["RuF5", "RuF4"]}, "checks_against_measurements": ["On 24 measured vertical ionisation energies of transition metals' compounds (d⁰ and d¹⁰ halides and oxides, metallocenes and two carbonyls), ωB97M-V is off by a mean of 0.22 eV (2.3%), which passes the limit of 5% that was set beforehand, as do its trends. It had no case like this one, so this counts as unchecked.", "On 23 measured adiabatic ionisation energies of transition metals' compounds (small oxides, carbonyls, Cp compounds and three monofluorides), ωB97M-V is off by a mean of 0.22 eV (2.9%), which passes the limit of 5% that was set beforehand, as do its trends. It had no case like this one, so this counts as unchecked.", "On 36 measured adiabatic electron affinities of transition metals' compounds (mostly oxides and carbonyls, with only two halides), ωB97M-V is off by a mean of 0.20 eV (9.8%), which passes the limit of 12% that was set beforehand, as do its trends. It had no case like this one, so this counts as unchecked.", "On 14 measured vertical detachment energies (two thirds of them of metal halides' closed-shell anions), ωB97M-V is off by a mean of 0.13 eV (2.7%), but that is too few to judge. It gave no value for 1 more. Its mean signed error is -2.0%, and its largest is 0.22 eV. Its differences between related molecules are 17% off, and 5 of the 5 that are clearly not zero have the right sign. The other methods' mean errors are PBE0-D3(BJ) 11.1% on 14, r²SCAN-D4 15.0% on 14, B2GP-PLYP-D3(BJ) 5.4% on 14, CCSD(T) 1.2% on 14.", "On 16 measured thresholds of dissociative ionisation (of halomethanes, three hydrides and three carbonyls), ωB97M-V is off by a mean of 0.25 eV (2.1%), which passes the limit of 3% that was set beforehand, as do its trends. It had no case like this one, so this counts as unchecked.", "Vertical affinities and the other thresholds have no check of their own."], "check_of_the_search": "120 of these molecules, of up to 25 atoms, were drawn at random and calculated again from other starts, with twice the search. Of 63 main-group ones, 59 kept their ionisation energies and adiabatic affinity within 0.05 eV (about 0.5% of an ionisation energy), and in 1 a value changed by over 0.2 eV or only one search found the ion. Of 57 with a transition metal, 54 kept their ionisation energies and adiabatic affinity within 0.05 eV (about 0.5% of an ionisation energy), and in none a value changed by over 0.2 eV or only one search found the ion.", "check_in_a_second_code": "Psi4 1.11 repeated ωB97M-V's single points for 56 small molecules drawn at random, from its own first guess and with no search for the electronic state. Of 99 adiabatic ionisation energies and affinities, 88 agree within 0.02 eV (about 0.2% of an ionisation energy, or 1% of an affinity), and 9 differ by over 0.1 eV. In 8 of those Psi4's total energies are the higher, as they would be if it stopped in a higher state. The median difference is 0.3 meV. ", "doubts": ["Some of these results are doubtful; see the notes after them."], "ionisation": {"vertical_ionisation_energy": {"eV": {"ωB97M-V": 13.12, "PBE0-D3(BJ)": 12.85, "r²SCAN-D4": 12.16, "B2GP-PLYP-D3(BJ)": 12.34, "CCSD(T)": 12.76}, "agreement": "They agree on its sign, and span 0.96 eV (7% of ωB97M-V's).", "of_which_eV": {"spin–orbit": -0.03}}, "adiabatic_ionisation_energy": {"eV": {"ωB97M-V": 12.34, "PBE0-D3(BJ)": 12.14, "r²SCAN-D4": 11.71, "B2GP-PLYP-D3(BJ)": 11.98, "CCSD(T)": 12.22}, "agreement": "They agree on its sign, and span 0.63 eV (5% of ωB97M-V's).", "of_which_eV": {"zero-point": 0.03, "spin–orbit": 0.0}}, "the_ion's_relaxation_from_the_neutral's_structure_in_ωB97M-V_eV": -0.85, "the_orbital_that_is_emptied_in_ωB97M-V": {"percent_on": {"Ru 4d": 51, "F 2p": 47}, "rms_radius_Å": 1.4, "without_that_electron_it_is_a": "triplet"}}, "attachment": {"vertical_electron_affinity": {"eV": {"ωB97M-V": 4.27, "PBE0-D3(BJ)": 3.9, "r²SCAN-D4": 3.33, "B2GP-PLYP-D3(BJ)": 3.94, "CCSD(T)": 4.1}, "agreement": "They agree on its sign, and span 0.94 eV (22% of ωB97M-V's).", "of_which_eV": {"spin–orbit": 0.11}}, "adiabatic_electron_affinity": {"eV": {"ωB97M-V": 4.8, "PBE0-D3(BJ)": 4.55, "r²SCAN-D4": 4.23, "B2GP-PLYP-D3(BJ)": 4.63, "CCSD(T)": 4.83}, "agreement": "They agree on its sign, and span 0.60 eV (12% of ωB97M-V's).", "of_which_eV": {"zero-point": 0.05, "spin–orbit": 0.01}}, "anion's_vertical_detachment_energy": {"eV": {"ωB97M-V": 5.52, "PBE0-D3(BJ)": 5.26, "r²SCAN-D4": 4.74, "B2GP-PLYP-D3(BJ)": 5.67, "CCSD(T)": 5.47}, "agreement": "They agree on its sign, and span 0.93 eV (17% of ωB97M-V's).", "of_which_eV": {"spin–orbit": 0.01}}, "the_ion's_relaxation_from_the_neutral's_structure_in_ωB97M-V_eV": -0.58, "the_extra_electron's_orbital_in_the_relaxed_anion_in_ωB97M-V": {"percent_on": {"Ru 4d": 50, "F 2p": 43}, "rms_radius_Å": 1.5, "without_that_electron_it_is_a": "quartet"}}, "breaking": {"a_threshold_is": "The least energy that an electron has to bring, for two parts at rest in their lowest forms. An ion can appear later than that, since no barrier or rate of breaking is calculated, and attachment happens only at the molecule's resonances, which aren't calculated either. A negative threshold means that the step gives out energy. To break a bond into neutrals or an ion pair, an electron usually has to excite the molecule first, which can take several eV more than the energy given. Only the breaks that are listed were calculated, and another, such as one within a ligand or the loss of H2 or HX, may need less.", "breaks": [{"parts": [{"species": "RuF4", "name": "ruthenium tetrafluoride", "spins": {"RuF4": "quintet", "RuF4⁺": "doublet", "RuF4⁻": "quartet"}, "in_ωB97M-V_eV": {"adiabatic ionisation energy": 11.58, "adiabatic electron affinity": 4.58}}, {"species": "F", "name": "fluorine atom", "spins": {"F": "doublet", "F⁺": "triplet", "F⁻": "singlet"}, "in_ωB97M-V_eV": {"adiabatic ionisation energy": 17.43, "adiabatic electron affinity": 3.34}}], "thresholds": [{"bond dissociation energy at 0 K": "RuF5 → RuF4 + F", "eV": {"ωB97M-V": 2.48, "PBE0-D3(BJ)": 2.55, "r²SCAN-D4": 3.04, "B2GP-PLYP-D3(BJ)": 2.6, "CCSD(T)": 2.47}, "agreement": "They agree on its sign, and span 0.57 eV (23% of ωB97M-V's).", "of_which_eV": {"zero-point": -0.08, "spin–orbit": -0.01}}, {"dissociative ionisation": "e⁻ + RuF5 → RuF4⁺ + F + 2 e⁻", "eV": {"ωB97M-V": 14.06, "PBE0-D3(BJ)": 14.16, "r²SCAN-D4": 14.44, "B2GP-PLYP-D3(BJ)": 14.13, "CCSD(T)": 14.24}, "agreement": "They agree on its sign, and span 0.38 eV (3% of ωB97M-V's).", "of_which_eV": {"zero-point": -0.09, "spin–orbit": -0.03}, "dissociation_energy_of_RuF5⁺_into_these_in_ωB97M-V_eV": 1.72}, {"dissociative ionisation": "e⁻ + RuF5 → RuF4 + F⁺ + 2 e⁻", "eV": {"ωB97M-V": 19.91, "PBE0-D3(BJ)": 19.98, "r²SCAN-D4": 20.57, "B2GP-PLYP-D3(BJ)": 19.96, "CCSD(T)": 19.8}, "agreement": "They agree on its sign, and span 0.77 eV (4% of ωB97M-V's).", "of_which_eV": {"zero-point": -0.08, "spin–orbit": -0.01}, "dissociation_energy_of_RuF5⁺_into_these_in_ωB97M-V_eV": 7.57}, {"dissociative attachment": "e⁻ + RuF5 → RuF4⁻ + F", "eV": {"ωB97M-V": -2.09, "PBE0-D3(BJ)": -1.7, "r²SCAN-D4": -0.98, "B2GP-PLYP-D3(BJ)": -1.84, "CCSD(T)": -2.03}, "agreement": "They agree on its sign, and span 1.11 eV (53% of ωB97M-V's).", "of_which_eV": {"zero-point": -0.11, "spin–orbit": -0.01}, "dissociation_energy_of_RuF5⁻_into_these_in_ωB97M-V_eV": 2.71}, {"dissociative attachment": "e⁻ + RuF5 → RuF4 + F⁻", "eV": {"ωB97M-V": -0.85, "PBE0-D3(BJ)": -0.67, "r²SCAN-D4": -0.24, "B2GP-PLYP-D3(BJ)": -0.76, "CCSD(T)": -0.87}, "agreement": "They agree on its sign, and span 0.63 eV (74% of ωB97M-V's).", "of_which_eV": {"zero-point": -0.08, "spin–orbit": -0.01}, "dissociation_energy_of_RuF5⁻_into_these_in_ωB97M-V_eV": 3.95}, {"ion pair": "e⁻ + RuF5 → RuF4⁺ + F⁻ + e⁻", "eV": {"ωB97M-V": 10.73, "PBE0-D3(BJ)": 10.94, "r²SCAN-D4": 11.15, "B2GP-PLYP-D3(BJ)": 10.77, "CCSD(T)": 10.89}, "agreement": "They agree on its sign, and span 0.42 eV (4% of ωB97M-V's).", "of_which_eV": {"zero-point": -0.09, "spin–orbit": -0.03}}]}], "notes": ["In ωB97M-V the lowest dissociative ionisation here is e⁻ + RuF5 → RuF4⁺ + F + 2 e⁻, at 14.06 eV. It's the lowest in the other methods too.", "In ωB97M-V the lowest dissociative attachment here is e⁻ + RuF5 → RuF4⁻ + F, at -2.09 eV. It's the lowest in the other methods too."]}, "structures": [{"species": "RuF5", "spin": "quartet", "⟨S²⟩_in_ωB97M-V": 3.76, "spins_relaxed": ["doublet", "quartet"], "in_ωB97X-D3(BJ)": {"parts": [{"part": "Ru", "count": 1, "Hirshfeld_charge_e": 1.02, "Hirshfeld_spin": 2.09}, {"part": "F", "count": 4, "distances_Å": {"Ru–F": 1.825}, "Hirshfeld_charge_e": -0.22, "Hirshfeld_spin": 0.19}, {"part": "F", "count": 1, "distances_Å": {"Ru–F": 1.778}, "Hirshfeld_charge_e": -0.13, "Hirshfeld_spin": 0.14}], "angles_degrees": {"F–Ru–F": [89, 98, 164]}, "zero_point_energy_eV": 0.319, "harmonic_wavenumbers_cm⁻¹": "122 182 183 245 270 272 288 648 710 731 732 767", "atoms_Å": "Ru 0.000 0.000 0.000; F 1.701 0.483 -0.454; F -0.787 0.398 -1.544; F -1.478 -0.595 0.892; F -0.205 1.621 0.815; F 0.428 -1.734 -0.376"}}, {"species": "RuF5⁺", "spin": "triplet", "⟨S²⟩_in_ωB97M-V": 2.01, "spins_relaxed": ["singlet", "triplet", "quintet"], "electronic_energies_of_other_low_spins_over_this_one_eV": {"singlet": {"ωB97M-V": 0.31, "PBE0-D3(BJ)": 0.3, "r²SCAN-D4": 0.32, "B2GP-PLYP-D3(BJ)": 0.26, "note": "This is a mixture of spins (⟨S²⟩ is 1.00 in ωB97M-V), so the pure singlet's gap may differ much. It's probably about twice as large."}}, "starts_relaxed": {"by the learned potential": 44, "by DFT": 18}, "in_ωB97X-D3(BJ)": {"parts": [{"part": "Ru", "count": 1, "Hirshfeld_charge_e": 1.24, "Hirshfeld_spin": 1.27}, {"part": "F", "count": 2, "distances_Å": {"Ru–F": 1.8}, "Hirshfeld_charge_e": -0.11, "Hirshfeld_spin": 0.3}, {"part": "F", "count": 3, "distances_Å": {"Ru–F": 1.734}, "Hirshfeld_charge_e": -0.01, "Hirshfeld_spin": 0.04}], "angles_degrees": {"F–Ru–F": [90, 120, 180]}, "zero_point_energy_eV": 0.352, "harmonic_wavenumbers_cm⁻¹": "161 166 255 255 281 282 284 714 794 796 848 848", "atoms_Å": "Ru 0.000 0.000 0.000; F 1.581 0.549 -0.663; F -0.772 0.399 -1.500; F -1.581 -0.548 0.663; F 0.116 1.187 1.259; F 0.652 -1.589 0.238"}}, {"species": "RuF5⁻", "spin": "quintet", "⟨S²⟩_in_ωB97M-V": 6.01, "spins_relaxed": ["singlet", "triplet", "quintet"], "electronic_energies_of_other_low_spins_over_this_one_eV": {"triplet": {"ωB97M-V": 0.03, "PBE0-D3(BJ)": 0.19, "r²SCAN-D4": 0.33, "B2GP-PLYP-D3(BJ)": 0.18}, "singlet": {"ωB97M-V": 0.38, "PBE0-D3(BJ)": 0.54, "r²SCAN-D4": 0.67, "B2GP-PLYP-D3(BJ)": 0.58, "note": "This is a mixture of spins (⟨S²⟩ is 1.00 in ωB97M-V), so the pure singlet's gap may differ much."}}, "starts_relaxed": {"by the learned potential": 60, "by DFT": 25}, "in_ωB97X-D3(BJ)": {"parts": [{"part": "Ru", "count": 1, "Hirshfeld_charge_e": 0.76, "Hirshfeld_spin": 3.06}, {"part": "F", "count": 4, "distances_Å": {"Ru–F": 1.881}, "Hirshfeld_charge_e": -0.34, "Hirshfeld_spin": 0.16}, {"part": "F", "count": 1, "distances_Å": {"Ru–F": 2.002}, "Hirshfeld_charge_e": -0.4, "Hirshfeld_spin": 0.31}], "angles_degrees": {"F–Ru–F": [89, 98, 164]}, "zero_point_energy_eV": 0.268, "harmonic_wavenumbers_cm⁻¹": "94 158 161 221 250 251 276 502 517 629 630 630", "atoms_Å": "Ru 0.000 0.000 0.000; F 1.351 -0.590 -1.169; F -0.932 -1.602 -0.326; F 0.703 1.741 -0.122; F -1.574 0.726 0.730; F 0.874 -0.533 1.720"}}], "notes_on_the_results": {"doubts": ["ωB97M-V is 0.36 eV from CCSD(T) for the vertical ionisation energy, so the main value is unsure.", "CCSD(T) is unsure, since its triples move it by 1.25 eV for the vertical ionisation energy (and over 0.6 eV for the anion's vertical detachment energy, the adiabatic ionisation energy and 2 thresholds).", "The triplet of RuF5⁻ lies too close to its quintet to be sure of its spin.", "The methods disagree on the spin of RuF4⁺: the quartet is lower in r²SCAN-D4, by up to 0.04 eV. The relaxed RuF4⁺ is taken as the doublet in every method.", "In the reference determinant of B2GP-PLYP-D3(BJ), RuF5 at the anion's structure is a mixture of spins (⟨S²⟩ is 4.09, against 3.75 for a pure quartet), which makes B2GP-PLYP-D3(BJ) less sure."]}, "run_times": ["ωB97X-D3(BJ) relaxations of a neutral species, with its vibrations, and its single points in four functionals and with spin–orbit coupling, and its ions at that structure, its Hartree–Fock orbitals and its dipole in small fields, in PySCF, 3 runs (1 to 6 atoms): 14 to 1,379 s each on 4 vCPUs (AMD EPYC).", "CCSD(T) in a quadruple-zeta basis, in PySCF, 6 runs (6 atoms): 1,348 to 2,207 s each on 32 vCPUs (AMD EPYC, Intel Xeon).", "search over the ions' shapes, conformers and spins, with the learned potential OrbMol-v2, 2 runs (5 to 6 atoms): 28 to 35 s each on 4 vCPUs (Intel Xeon).", "ωB97X-D3(BJ) relaxations of a cation, with its vibrations, and its single points in four functionals and with spin–orbit coupling, in PySCF, 3 runs (1 to 6 atoms): 10 to 1,403 s each on 4 vCPUs (AMD EPYC, Intel Xeon).", "ωB97X-D3(BJ) relaxations of an anion, with its vibrations, and its single points in four functionals and with spin–orbit coupling, in PySCF, 3 runs (1 to 6 atoms): 13 to 2,017 s each on 4 vCPUs (AMD EPYC, Intel Xeon).", "CCSD(T) in a quadruple-zeta basis, in PySCF, 6 runs (5 atoms): 840 to 2,837 s each on 16 vCPUs (AMD EPYC, Intel Xeon).", "CCSD(T) in a quadruple-zeta basis, in PySCF, 3 runs (1 atoms): 7 to 8 s each on 4 vCPUs (AMD EPYC)."]}